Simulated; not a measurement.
{"formula": "MgZrSn", "space_group": "Pnma", "property": "relaxed structure and formation energy", "method": {"name": "r²SCAN", "program": "dft", "known_error": "On alloys and other crystals with few anions or none in our tests, it missed measured formation enthalpies by 0.05 eV per atom and volumes by 1.5% on average. Its competing phases and elements may have used any of our builds. Put on one zero, their energies agreed within 0.13 meV per atom in nine of ten, but about one magnetic run in fifty ended in another state."}, "notes": ["A learned potential took the relaxation's first steps, and DFT finished it. No distortion of lower symmetry was looked for, except any that an order of spins or orbitals brings, so the crystal may be unstable against one.", "The values with spin–orbit coupling rest on a further run, with no atom moved. All the others leave it out.", "The hull is built from a list of measured and predicted phases of these elements, in the same method. Most of those were relaxed by a learned potential and then loosely by DFT, which in a few left the potential's cell as it was.", "In our tests the cohesive energies of 22 transition metals missed by 0.4 eV per atom on average, and a compound carries its elements' errors in proportion.", "The states at the Fermi level are averaged over about 0.1 eV.", "The formation energy is relative to hcp Mg, ω-Zr (lower in r²SCAN than its usual form) and grey Sn.", "Our list of phases has no other structure of this formula, so none was compared.", "r²SCAN puts grey tin, the reference for Sn, about 0.1 eV per atom too far below white tin, the metal (against the real difference in Mehl et al., arXiv:2010.07168). So a metal's formation energy can be about 0.1 eV too high for each Sn atom, as our fit to measured intermetallics also finds, with a wide scatter. That changes its energy above the hull only where elemental Sn is a competing phase."], "structure": {"cell": {"a": 7.217, "b": 4.163, "c": 8.803}, "sites": [["Mg", "4c", 0.1483, 0.25, 0.0608], ["Zr", "4c", 0.034, 0.25, 0.6605], ["Sn", "4c", 0.261, 0.25, 0.3606]], "relaxed_in": "r²SCAN", "before_relaxation": {"source": "a calculated one from the Alexandria database", "space_group": "Pnma", "cell": {"a": 7.226, "b": 4.173, "c": 8.862}, "sites": [["Mg", "4c", 0.1478, 0.25, 0.061], ["Zr", "4c", 0.0355, 0.25, 0.6614], ["Sn", "4c", 0.2591, 0.25, 0.3607]]}}, "values": {"formation_energy_eV_per_atom": -0.375, "energy_above_hull_meV_per_atom": 67, "cohesive_energy_eV_per_atom": 3.93, "band_gap_eV": 0.0, "states_at_fermi_level_per_eV_per_atom": 0.38, "unenhanced_sommerfeld_coefficient_mJ_per_K2_per_mol_of_atoms": 0.9, "density_g_per_cm3": 5.88, "volume_Å3_per_atom": 22.04, "magnetic_order": "none", "formation_energy_with_spin_orbit_eV_per_atom": -0.377, "band_gap_with_spin_orbit_eV": 0.0, "states_at_fermi_level_with_spin_orbit_per_eV_per_atom": 0.38, "dimensions_of_bonding": 3, "is_polar": false, "nearest_neighbours_Å": {"Mg–Sn": 2.76, "Zr–Sn": 2.98}, "neighbours": {"Mg": "4 Sn (1 at 2.76, 2 at 2.80 and 1 at 2.88 Å), 2 Mg at 3.17 Å and 6 Zr at 3.22 to 3.62 Å", "Zr": "5 Sn (2 at 2.98, 2 at 3.10 and 1 at 3.11 Å), 6 Mg at 3.22 to 3.62 Å and 2 Zr at 3.54 Å", "Sn": "4 Mg (1 at 2.76, 2 at 2.80 and 1 at 2.88 Å) and 5 Zr (2 at 2.98, 2 at 3.10 and 1 at 3.11 Å)"}, "lowest_mixture_of_other_formulas": [{"formula": "Zr5Sn3", "space_group": "P6_3/mcm", "share_of_atoms": 0.533, "formation_energy_eV_per_atom": -0.633, "structure_is_from": "the Materials Project"}, {"formula": "Mg2Sn", "space_group": "Fm-3m", "share_of_atoms": 0.4, "formation_energy_eV_per_atom": -0.26, "structure_is_from": "the Materials Project"}, {"formula": "Mg", "share_of_atoms": 0.067}], "energy_above_that_mixture_meV_per_atom": 67}, "notes_on_the_results": {"notes": ["No lower state came from starting with parallel or opposed spins."]}, "run_times": {"relaxation_and_ground_state": ["The learned potential PET-MAD, first guess at the structure, which DFT may not use (12 atoms): 14 s on 4 vCPUs (AMD EPYC).", "r²SCAN single point, 9 runs (12 atoms): from 11 s (126 k-points, light settings) to 67 s (126 k-points, spin-polarised, light settings) on 4 vCPUs (Intel Xeon), summing to 4.2 min.", "r²SCAN single point, 3 runs (spin-polarised, light settings): from 6 s (12 atoms, 126 k-points) to 17 s (24 atoms, 72 k-points) on 16 vCPUs, summing to 38 s.", "r²SCAN relaxation (12 atoms, 144 k-points, 6 steps): 14 s on 16 vCPUs (Intel Xeon).", "r²SCAN single point with band energies (12 atoms, 168 k-points, bands at 186 k-points): 11 s on 16 vCPUs (Intel Xeon).", "r²SCAN single point with density of states (12 atoms, 72 k-points, 576-point k-mesh for the density of states): 16 s on 16 vCPUs (Intel Xeon).", "r²SCAN+SOC single point with density of states (12 atoms, 72 k-points, 576-point k-mesh for the density of states): 41 s on 16 vCPUs (Intel Xeon).", "Together these used 50 vCPU-minutes."]}}